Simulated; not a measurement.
{"material": "amorphous Si₆₂Al₂₀K₁₃Zr₅ oxide", "family": "silicate glasses and oxynitrides", "design": {"base": "Si", "second": "Al", "second_percent": 20, "third": "K", "third_percent": 13, "fourth": "Zr", "fourth_percent": 5, "nitrogen": 0}, "nominal_atomic_percent": {"Al": 7.39, "K": 4.81, "O": 63.03, "Si": 22.92, "Zr": 1.85}, "method": "One cell of this glass, which learned potentials quenched from the melt and DFT then relaxed. One cell's values scatter about the glass's. Springs kept the hot anions from pairing. So fast a quench leaves more disorder than a real glass has, and the composition may really crystallise or unmix. VASP then calculated the cells in r²SCAN+rVV10 at one k-point, without spin. A cell counts as relaxed if no force is over 0.15 eV/Å. A learned potential proposes how the ions follow a strain or a field, and directions in which it slides are pinned. That can leave one cell's modulus a fifth too high. The moduli are Voigt's averages, an upper bound. Neighbours are counted within 1.32 times the cation's usual distance to its three nearest anions, and their means are over the cations. The mean bond length averages each kind of bond's median. The formation energy is from the elements' crystals and molecules, whose runs had their own cutoff and k-meshes, with no correction. The electrons' responses are plain r²SCAN's. The spectrum is of independent electrons on a finer mesh, with the empty bands raised by HSE06's shift. Tauc's line is fitted where α is 30,000 to 100,000 per cm, and no gap is given where it ends well below the cells' lowest transitions. The index is at 633 nm, from ε∞ in a finite field, with that spectrum's dispersion.", "check_against_measurements": {"summary": "Against measurements on dense films and bulk glasses of oxides and oxynitrides, this method's mean error, and its root-mean-square error in a change, were: density 1% low and 5% (45 cases); Young's modulus 18% low and 21% (29 cases); index 1% high and 3% (34 cases); dielectric constant κ 3% low and 37% (76 cases); Tauc gap 13% low and 23% (31 cases, and 1 with no value). Over amorphous materials of all sorts, they were 1% high and 2% for 50 bond lengths, and 1% high and 13% for 53 coordination numbers. No formation energy or thermal conductivity was compared.", "properties": {"density": {"bar": "met", "least_change_taken_as_resolved": "12%"}, "Young's modulus": {"bar": "missed, with an error in a change of 21% (23% among films), against a bar of 11% and 64% for predicting no change", "least_change_taken_as_resolved": "26%"}, "refractive index": {"bar": "missed, with an error in a change of 4.1% among films, against a bar of 3.5% and 19% for predicting no change", "least_change_taken_as_resolved": "7%"}, "dielectric constant κ": {"bar": "missed, with an error in a change of 37% (45% among films), against a bar of 15% and 90% for predicting no change", "least_change_taken_as_resolved": "57%"}, "Tauc gap": {"bar": "missed, with an error in a change of 23%, against a bar of 9% and 39% for predicting no change", "least_change_taken_as_resolved": "26%"}, "mean bond length": {"bar": "missed, with an error in a change of 2.7% among films, against a bar of 2% and 22% for predicting no change", "least_change_taken_as_resolved": "4%"}, "mean coordination number": {"bar": "missed, with an error in a change of 13% (15% among films), against a bar of 10% and 69% for predicting no change", "least_change_taken_as_resolved": "17%"}}}, "atoms_in_the_cell": {"Al": 7, "K": 5, "O": 63, "Si": 23, "Zr": 2}, "density_g_per_cm3": 2.428, "youngs_modulus_gpa": 60.235, "mean_coordination": 4.703, "mean_bond_length_angstrom": 2.019, "formation_energy_ev_per_atom": -2.99, "static_dielectric_constant": 5.728, "refractive_index": 1.509, "tauc_gap_ev": 5.428, "bulk_modulus_gpa": 41.652, "shear_modulus_gpa": 23.922, "electronic_dielectric_constant": 2.248, "hse06_gap_between_levels_at_gamma_ev": 5.862, "failures": [], "structure_from_the_learned_potential": {"cubic_cell_side_angstrom": 11.538, "positions_angstrom": {"Al": [[5.019, 0.873, 7.64], [5.002, 5.973, 4.031], [0.678, 4.811, 4.003], [7.587, 7.184, 4.706], [7.056, 4.833, 5.975], [8.379, 9.351, 8.359], [5.476, 10.75, 1.864]], "K": [[10.425, 11.102, 0.568], [4.995, 2.43, 11.199], [4.836, 9.817, 10.128], [2.211, 1.76, 5.091], [5.675, 2.662, 3.728]], "O": [[8.747, 10.745, 9.412], [1.154, 1.255, 1.381], [9.457, 9.182, 2.651], [4.468, 0.054, 0.694], [7.091, 3.928, 8.722], [8.451, 6.426, 10.348], [7.243, 8.562, 9.455], [0.68, 4.146, 7.673], [4.22, 6.955, 5.459], [4.06, 4.628, 4.655], [6.667, 5.594, 4.38], [6.562, 7.974, 5.894], [7.944, 8.203, 0.56], [7.887, 1.384, 10.544], [3.536, 11.411, 7.684], [9.07, 1.056, 5.773], [2.101, 9.769, 5.986], [8.253, 6.097, 6.194], [1.401, 6.745, 8.345], [1.747, 5.721, 5.071], [9.785, 10.338, 5.007], [10.71, 5.956, 6.743], [4.323, 8.884, 7.269], [3.654, 5.567, 0.064], [9.893, 5.823, 0.961], [5.372, 0.704, 5.914], [2.215, 9.321, 8.565], [5.624, 4.899, 6.904], [2.063, 4.659, 9.779], [5.859, 6.969, 10.964], [10.064, 4.379, 10.179], [8.287, 1.611, 8.12], [0.947, 5.562, 0.522], [5.192, 0.153, 3.326], [9.449, 7.746, 4.963], [2.018, 10.927, 3.659], [4.861, 2.575, 8.145], [4.563, 6.869, 2.674], [3.616, 7.345, 9.665], [7.121, 10.253, 1.77], [7.972, 4.115, 11.497], [2.597, 7.755, 1.196], [4.876, 4.944, 9.464], [11.445, 5.973, 3.004], [3.053, 5.096, 7.248], [1.224, 8.145, 10.557], [11.259, 3.887, 5.165], [7.306, 7.906, 3.161], [9.775, 3.376, 7.253], [4.265, 9.488, 2.053], [2.392, 3.38, 0.505], [4.906, 9.703, 4.961], [9.446, 8.135, 7.658], [0.21, 8.98, 4.186], [1.473, 10.122, 0.808], [7.282, 10.993, 4.607], [7.982, 10.381, 6.995], [2.643, 8.353, 3.761], [11.513, 7.905, 1.215], [1.293, 3.545, 2.978], [3.269, 1.888, 2.499], [7.577, 3.182, 5.858], [6.181, 0.183, 8.809]], "Si": [[7.913, 8.876, 2.047], [9.544, 7.024, 6.548], [8.505, 11.06, 5.66], [1.328, 8.543, 0.584], [3.039, 9.93, 7.308], [11.356, 6.296, 1.46], [1.946, 2.598, 1.88], [4.542, 6.213, 10.408], [9.138, 5.238, 11.223], [2.208, 4.836, 11.39], [8.654, 2.315, 6.667], [1.741, 9.527, 4.401], [5.532, 4.055, 8.262], [3.567, 8.096, 2.443], [2.112, 7.87, 9.263], [7.731, 0.439, 9.216], [5.668, 11.144, 4.762], [1.774, 5.161, 8.277], [3.19, 5.549, 5.692], [5.04, 8.384, 5.914], [10.974, 4.346, 6.658], [7.376, 7.569, 10.707], [10.15, 9.056, 4.127]], "Zr": [[2.716, 11.481, 1.811], [8.512, 3.157, 9.77]]}}, "structure_relaxed_by_dft": {"cubic_cell_side_angstrom": 11.495, "positions_angstrom": {"Al": [[5.008, 0.849, 7.645], [4.973, 5.968, 3.993], [0.614, 4.805, 4.02], [7.559, 7.152, 4.693], [7.031, 4.796, 5.927], [8.348, 9.338, 8.342], [5.494, 10.763, 1.857]], "K": [[10.379, 11.194, 0.523], [5.138, 2.497, 11.201], [4.769, 9.778, 10.147], [1.666, 1.601, 5.075], [5.421, 2.622, 3.927]], "O": [[8.738, 10.728, 9.388], [1.114, 1.245, 1.404], [9.445, 9.123, 2.644], [4.471, 0.13, 0.709], [7.113, 3.958, 8.61], [8.428, 6.466, 10.23], [7.178, 8.595, 9.429], [0.684, 4.08, 7.664], [4.186, 6.948, 5.439], [3.974, 4.659, 4.586], [6.633, 5.583, 4.354], [6.553, 7.925, 5.911], [7.916, 8.156, 0.569], [7.911, 1.448, 10.48], [3.512, 11.368, 7.65], [9.115, 1.039, 5.729], [2.122, 9.674, 5.948], [8.216, 6.048, 6.191], [1.358, 6.7, 8.305], [1.672, 5.722, 5.089], [9.822, 10.28, 4.989], [10.657, 5.914, 6.771], [4.326, 8.849, 7.28], [3.681, 5.508, 0.078], [9.886, 5.846, 0.869], [5.456, 0.653, 5.95], [2.173, 9.279, 8.526], [5.571, 4.827, 6.812], [2.049, 4.642, 9.774], [5.833, 6.958, 10.92], [10.104, 4.462, 9.996], [8.192, 1.573, 8.034], [0.987, 5.544, 0.597], [5.201, 0.154, 3.341], [9.411, 7.7, 4.97], [1.984, 10.837, 3.626], [4.873, 2.549, 8.142], [4.592, 6.853, 2.61], [3.562, 7.304, 9.641], [7.132, 10.248, 1.734], [8.033, 4.119, 11.324], [2.654, 7.768, 1.097], [4.882, 4.945, 9.397], [11.293, 5.944, 3.028], [3.036, 5.078, 7.225], [1.148, 8.101, 10.506], [11.168, 3.85, 5.179], [7.268, 7.922, 3.177], [9.725, 3.323, 7.284], [4.286, 9.491, 2.023], [2.398, 3.344, 0.548], [4.908, 9.652, 4.947], [9.4, 8.102, 7.664], [0.236, 8.853, 4.195], [1.482, 10.115, 0.758], [7.312, 10.905, 4.562], [7.992, 10.35, 6.963], [2.66, 8.282, 3.686], [0.029, 7.894, 1.281], [1.21, 3.548, 2.981], [3.189, 1.863, 2.598], [7.584, 3.162, 5.774], [6.141, 0.157, 8.843]], "Si": [[7.895, 8.855, 2.041], [9.493, 6.985, 6.559], [8.529, 11.0, 5.621], [1.332, 8.532, 0.56], [3.028, 9.879, 7.286], [11.315, 6.285, 1.478], [1.901, 2.586, 1.917], [4.525, 6.189, 10.365], [9.163, 5.279, 11.06], [2.221, 4.8, 11.388], [8.618, 2.279, 6.612], [1.755, 9.428, 4.367], [5.53, 4.036, 8.207], [3.601, 8.081, 2.371], [2.06, 7.828, 9.226], [7.697, 0.447, 9.202], [5.701, 11.078, 4.762], [1.763, 5.122, 8.263], [3.139, 5.552, 5.669], [5.034, 8.348, 5.919], [10.918, 4.312, 6.682], [7.34, 7.572, 10.657], [10.14, 8.976, 4.114]], "Zr": [[2.716, 11.448, 1.808], [8.583, 3.174, 9.606]]}}, "run_times": ["melt and quench on the learned potential PET-MAD-S 1.6 (with VASP's single points, to correct its pressure), 6 runs (100 to 102 atoms): 4,226 to 6,558 s each on 4 vCPUs (AMD EPYC, Intel Xeon).", "r²SCAN+rVV10 relaxation in VASP, 6 runs (100 to 102 atoms): 405 to 2,077 s each on 16 vCPUs (AMD EPYC, Intel Xeon).", "r²SCAN response to a field in VASP, 4 runs (100 to 101 atoms): 1,666 to 2,738 s each on 16 vCPUs (AMD EPYC).", "r²SCAN response to a field in VASP (again, by damped steps, as the Born charges had missed their sum rule), 3 runs (100 to 101 atoms): 1,513 to 2,654 s each on 16 vCPUs (AMD EPYC).", "r²SCAN+rVV10 force constants in VASP, 4 runs (100 to 101 atoms): 605 to 906 s each on 16 vCPUs (AMD EPYC, Intel Xeon).", "r²SCAN+rVV10 elastic constants in VASP, 6 runs (100 to 102 atoms): 653 to 1,604 s each on 16 vCPUs (AMD EPYC, Intel Xeon).", "HSE06 levels in VASP, 4 runs (100 to 101 atoms): 148 to 185 s each on 16 vCPUs (AMD EPYC, Intel Xeon).", "r²SCAN optical spectrum in VASP, 4 runs (100 to 101 atoms): 419 to 691 s each on 16 vCPUs (AMD EPYC, Intel Xeon)."]}